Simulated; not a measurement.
{"material": "amorphous Fe₇₈Co₁₂P₁₀", "nominal_atomic_percent": {"Co": 12.0, "Fe": 78.0, "P": 10.0}, "how_its_cells_were_made": "The learned potential PET-OMat-S 1.0 cooled 4 melts of about 100 atoms (starting temperature 1700 to 1800 K) at 18 to 20 K/ps, with its pressure corrected to DFT's, to 45% of their starting temperature, and then to 300 K in a few ps. VASP, in r²SCAN at one k-point, with collinear spin from a ferromagnetic start, then relaxed each glass's atoms and volume at 0 K. So fast a quench leaves more disorder than a real glass has, and the composition may really crystallise or unmix.", "cell": "Number 1 of 4. One cell's values scatter about the glass's.", "atoms_in_the_cell": {"Co": 12, "Fe": 78, "P": 10}, "structure": {"method": "A learned potential's quench, relaxed in r²SCAN by VASP.", "cubic_cell_side_angstrom": 10.589, "positions_angstrom": {"Co": [[7.86, 10.47, 5.62], [4.09, 3.27, 7.24], [4.12, 4.21, 1.09], [3.27, 7.73, 2.61], [7.12, 4.04, 4.85], [9.2, 6.45, 2.39], [4.17, 0.98, 7.56], [3.35, 8.11, 6.47], [2.34, 5.46, 2.17], [2.42, 4.1, 5.77], [0.44, 0.79, 1.56], [3.45, 2.53, 9.69]], "Fe": [[9.74, 2.28, 8.46], [9.48, 2.56, 0.63], [1.82, 2.95, 1.4], [4.7, 4.65, 9.32], [8.96, 0.24, 2.67], [2.68, 0.22, 9.03], [2.35, 10.22, 6.55], [0.03, 8.99, 6.51], [6.35, 4.54, 7.25], [8.75, 0.03, 7.89], [6.95, 6.09, 3.18], [10.01, 6.59, 7.66], [9.93, 8.83, 1.41], [5.67, 7.97, 2.29], [6.36, 5.29, 0.87], [3.31, 1.64, 5.36], [9.63, 8.64, 9.18], [7.3, 9.84, 0.97], [3.36, 9.03, 0.03], [4.74, 3.98, 5.07], [10.29, 4.44, 9.51], [1.71, 8.36, 4.71], [7.74, 1.85, 4.16], [8.32, 8.39, 6.94], [10.3, 2.3, 3.19], [5.04, 1.42, 3.68], [5.79, 2.41, 8.48], [0.43, 0.1, 8.24], [9.41, 3.25, 5.31], [4.69, 7.7, 4.58], [3.15, 3.53, 3.39], [2.19, 4.85, 10.5], [1.72, 8.54, 8.45], [8.13, 6.09, 6.16], [4.21, 6.54, 0.64], [2.51, 1.2, 3.03], [8.39, 3.73, 2.53], [4.26, 1.96, 1.51], [7.2, 9.03, 9.18], [6.42, 0.11, 7.66], [7.6, 3.77, 9.53], [7.98, 6.32, 8.92], [6.51, 10.07, 3.61], [1.68, 6.47, 6.73], [1.0, 9.73, 10.46], [1.8, 9.44, 2.21], [7.7, 7.39, 0.54], [10.14, 6.74, 10.57], [7.83, 2.25, 7.04], [6.93, 1.52, 1.7], [1.77, 2.06, 7.44], [9.48, 8.96, 4.31], [6.03, 7.58, 7.03], [0.17, 4.68, 1.5], [10.02, 0.98, 5.92], [1.0, 1.92, 9.92], [3.52, 9.87, 4.09], [1.79, 7.32, 0.52], [4.44, 9.14, 8.32], [4.61, 5.66, 2.99], [5.11, 9.93, 5.82], [4.16, 5.75, 6.82], [9.43, 0.23, 10.35], [3.35, 6.77, 8.87], [0.75, 10.54, 4.14], [5.7, 6.81, 9.22], [5.12, 0.41, 10.07], [5.88, 3.51, 2.74], [0.76, 7.17, 2.77], [4.63, 10.19, 1.87], [5.81, 1.89, 5.92], [2.33, 4.4, 8.2], [2.59, 6.07, 4.5], [7.5, 1.3, 9.7], [7.16, 8.04, 4.78], [10.42, 6.84, 5.15], [0.66, 4.55, 3.91], [0.34, 4.3, 6.84]], "P": [[1.16, 6.28, 9.02], [8.63, 5.08, 0.57], [5.79, 2.91, 0.14], [1.13, 2.42, 4.99], [5.98, 5.97, 5.32], [8.75, 4.4, 7.62], [5.55, 8.62, 0.08], [9.03, 5.23, 4.21], [2.65, 0.64, 0.72], [7.99, 8.38, 2.65]]}}, "density": {"method": "The volume that VASP's r²SCAN gave after the learned potential's quench.", "known_error": "Against 31 measured amorphous metals it was 3% high on average, and its root-mean-square error in a change was 9%.", "g_per_cm3": 7.52}}